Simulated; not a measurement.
{"material": "amorphous Al₆₂Zr₃₃Ti₅ oxide", "family": "amorphous high-κ oxides", "design": {"base": "Al", "second": "Zr", "second_percent": 33, "third": "Ti", "third_percent": 5, "fourth": null, "fourth_percent": 0, "nitrogen": 0}, "nominal_atomic_percent": {"Al": 23.05, "O": 62.83, "Ti": 1.86, "Zr": 12.27}, "method": "One cell of this glass, which learned potentials quenched from the melt and DFT then relaxed. One cell's values scatter about the glass's. Springs kept the hot anions from pairing. So fast a quench leaves more disorder than a real glass has, and the composition may really crystallise or unmix. VASP then calculated the cells in r²SCAN+rVV10 at one k-point, without spin. A cell counts as relaxed if no force is over 0.15 eV/Å. A learned potential proposes how the ions follow a strain or a field, and directions in which it slides are pinned. That can leave one cell's modulus a fifth too high. The moduli are Voigt's averages, an upper bound. Neighbours are counted within 1.32 times the cation's usual distance to its three nearest anions, and their means are over the cations. The mean bond length averages each kind of bond's median. The formation energy is from the elements' crystals and molecules, whose runs had their own cutoff and k-meshes, with no correction. The electrons' responses are plain r²SCAN's. The spectrum is of independent electrons on a finer mesh, with the empty bands raised by HSE06's shift. Tauc's line is fitted where α is 30,000 to 200,000 per cm, and no gap is given where it ends well below the cells' lowest transitions. The index is at 633 nm, from ε∞ in a finite field, with that spectrum's dispersion.", "check_against_measurements": {"summary": "Against measurements on dense films and bulk glasses of oxides and oxynitrides, this method's mean error, and its root-mean-square error in a change, were: density 1% low and 5% (45 cases); Young's modulus 18% low and 21% (29 cases); index 1% high and 3% (34 cases); dielectric constant κ 3% low and 37% (76 cases); Tauc gap 13% low and 23% (31 cases, and 1 with no value). Over amorphous materials of all sorts, they were 1% high and 2% for 50 bond lengths, and 1% high and 13% for 53 coordination numbers. No formation energy or thermal conductivity was compared.", "properties": {"density": {"bar": "met", "least_change_taken_as_resolved": "12%"}, "Young's modulus": {"bar": "missed, with an error in a change of 21% (23% among films), against a bar of 11% and 64% for predicting no change", "least_change_taken_as_resolved": "26%"}, "refractive index": {"bar": "missed, with an error in a change of 4.1% among films, against a bar of 3.5% and 19% for predicting no change", "least_change_taken_as_resolved": "7%"}, "dielectric constant κ": {"bar": "missed, with an error in a change of 37% (45% among films), against a bar of 15% and 90% for predicting no change", "least_change_taken_as_resolved": "57%"}, "Tauc gap": {"bar": "missed, with an error in a change of 23%, against a bar of 9% and 39% for predicting no change", "least_change_taken_as_resolved": "26%"}, "mean bond length": {"bar": "missed, with an error in a change of 2.7% among films, against a bar of 2% and 22% for predicting no change", "least_change_taken_as_resolved": "4%"}, "mean coordination number": {"bar": "missed, with an error in a change of 13% (15% among films), against a bar of 10% and 69% for predicting no change", "least_change_taken_as_resolved": "17%"}}}, "known_limit": "In the comparison with measurements, five of nine films with much La or Zr had a calculated κ of 1.6 to 1.8 times the measured one, though two of LaLuO₃ had a third too little. So a rise in κ that comes from adding either may not be real.", "atoms_in_the_cell": {"Al": 24, "O": 64, "Ti": 2, "Zr": 12}, "density_g_per_cm3": 4.22, "youngs_modulus_gpa": 147.62, "mean_coordination": 5.263, "mean_bond_length_angstrom": 1.945, "formation_energy_ev_per_atom": -3.361, "static_dielectric_constant": 14.628, "refractive_index": 1.938, "tauc_gap_ev": 4.374, "bulk_modulus_gpa": 140.385, "shear_modulus_gpa": 55.717, "electronic_dielectric_constant": 3.656, "hse06_gap_between_levels_at_gamma_ev": 4.133, "failures": [], "structure_from_the_learned_potential": {"cubic_cell_side_angstrom": 10.425, "positions_angstrom": {"Al": [[4.306, 0.206, 6.087], [4.364, 2.869, 3.941], [0.201, 8.378, 9.432], [2.466, 6.453, 3.251], [6.054, 1.696, 8.446], [8.069, 4.159, 9.897], [5.105, 0.028, 3.433], [8.16, 6.958, 0.808], [5.931, 4.036, 6.504], [3.646, 3.833, 8.303], [0.657, 5.469, 0.921], [10.358, 0.225, 1.171], [1.374, 2.62, 10.219], [5.215, 5.875, 9.866], [2.524, 9.643, 3.502], [6.077, 7.471, 6.19], [0.625, 9.351, 5.967], [7.651, 1.612, 2.199], [7.856, 5.494, 5.522], [1.184, 2.798, 2.669], [3.721, 4.506, 1.249], [0.157, 8.035, 2.168], [3.773, 5.55, 5.444], [7.186, 9.91, 7.173]], "O": [[4.802, 4.091, 5.161], [6.875, 6.79, 4.622], [3.492, 0.406, 2.533], [8.33, 0.63, 6.373], [9.715, 8.513, 5.064], [2.117, 2.992, 8.431], [2.101, 5.476, 4.774], [8.944, 6.463, 6.593], [10.364, 10.087, 9.915], [4.746, 6.176, 1.127], [6.012, 0.869, 1.958], [0.818, 9.626, 2.25], [4.347, 7.182, 6.131], [10.371, 3.094, 6.346], [6.141, 8.986, 2.942], [9.196, 5.464, 0.708], [5.693, 0.478, 7.217], [7.538, 3.704, 5.87], [6.679, 9.119, 5.581], [5.351, 1.223, 9.952], [2.106, 8.612, 9.44], [8.488, 0.469, 1.013], [4.437, 9.389, 0.488], [4.013, 9.622, 4.624], [8.831, 8.08, 2.157], [3.099, 1.399, 6.6], [9.185, 5.278, 4.368], [4.213, 6.111, 3.7], [4.7, 3.319, 2.23], [1.765, 7.948, 5.607], [0.622, 0.515, 6.91], [6.941, 8.088, 7.721], [8.984, 7.528, 9.505], [8.992, 4.825, 8.547], [6.502, 5.715, 6.86], [6.689, 7.9, 0.532], [1.058, 5.977, 7.296], [7.738, 2.933, 3.381], [2.551, 2.706, 3.908], [2.408, 5.721, 1.563], [0.711, 6.88, 3.288], [8.216, 0.509, 3.618], [7.287, 5.849, 2.137], [3.382, 9.436, 7.331], [0.698, 7.336, 0.588], [2.546, 3.087, 1.165], [2.946, 8.109, 2.593], [10.413, 2.227, 3.959], [0.966, 4.439, 9.995], [2.474, 1.08, 10.053], [0.502, 1.84, 1.299], [10.218, 2.253, 9.209], [4.064, 7.004, 9.183], [7.542, 2.624, 8.892], [5.197, 3.107, 7.773], [1.414, 10.389, 4.673], [7.497, 0.033, 8.986], [4.251, 4.338, 9.922], [0.612, 8.62, 7.685], [3.494, 5.163, 7.203], [6.92, 5.56, 9.638], [5.168, 1.418, 4.569], [8.163, 2.971, 0.848], [0.35, 4.318, 2.287]], "Ti": [[8.731, 1.396, 9.683], [8.051, 6.594, 8.2]], "Zr": [[8.7, 2.12, 5.152], [5.763, 6.969, 2.772], [3.18, 7.836, 0.507], [1.992, 0.101, 8.314], [2.753, 7.444, 7.477], [8.761, 4.457, 2.565], [0.332, 6.504, 5.349], [1.455, 1.863, 5.528], [3.997, 1.518, 0.979], [8.036, 9.035, 4.077], [6.387, 9.833, 0.38], [0.398, 4.213, 7.997]]}}, "structure_relaxed_by_dft": {"cubic_cell_side_angstrom": 10.404, "positions_angstrom": {"Al": [[4.41, 0.069, 5.994], [4.36, 2.767, 3.949], [0.327, 8.485, 9.55], [2.432, 6.433, 3.281], [6.007, 1.639, 8.377], [7.691, 3.945, 9.719], [5.043, 10.387, 3.317], [8.299, 7.172, 0.832], [5.859, 4.003, 6.532], [3.529, 3.792, 8.216], [0.741, 5.431, 0.918], [9.878, 0.212, 1.678], [1.177, 2.554, 0.069], [5.018, 5.822, 9.792], [2.394, 9.706, 3.529], [6.074, 7.37, 6.1], [0.645, 9.345, 6.062], [7.476, 1.884, 2.021], [7.83, 5.382, 5.548], [1.205, 2.755, 2.794], [3.691, 4.49, 1.314], [0.295, 8.052, 2.166], [3.817, 5.466, 5.344], [7.185, 9.771, 7.013]], "O": [[4.799, 3.994, 5.138], [6.878, 6.683, 4.584], [3.392, 0.474, 2.493], [8.319, 0.303, 5.831], [9.662, 8.453, 5.195], [2.021, 3.149, 7.596], [2.107, 5.471, 4.801], [8.952, 6.252, 6.676], [10.085, 10.024, 10.23], [4.783, 6.131, 1.114], [5.928, 0.952, 1.941], [0.803, 9.676, 2.457], [4.349, 7.13, 5.926], [10.08, 3.01, 6.451], [6.271, 9.034, 2.871], [9.399, 5.777, 0.893], [5.801, 0.478, 7.096], [7.458, 3.602, 5.914], [6.509, 9.046, 5.465], [5.295, 1.014, 9.827], [2.136, 9.188, 9.867], [8.191, 0.778, 0.749], [4.529, 9.31, 0.737], [3.972, 9.552, 4.508], [8.97, 8.416, 2.017], [3.206, 1.199, 6.639], [9.165, 5.171, 4.412], [4.198, 6.006, 3.605], [4.689, 3.272, 2.231], [1.713, 7.932, 5.606], [0.627, 0.5, 7.115], [6.972, 7.99, 7.58], [9.099, 7.525, 9.413], [8.886, 4.79, 8.77], [6.463, 5.658, 6.796], [6.813, 7.933, 0.286], [1.079, 5.91, 7.275], [7.781, 2.958, 3.395], [2.573, 2.678, 4.057], [2.409, 5.704, 1.601], [0.633, 6.799, 3.281], [8.596, 0.542, 3.125], [7.38, 6.114, 2.109], [3.592, 9.255, 7.355], [0.887, 7.391, 0.565], [2.461, 3.04, 1.361], [2.809, 8.1, 2.654], [0.096, 2.276, 4.135], [1.089, 4.339, 9.954], [2.545, 1.522, 9.802], [0.379, 1.733, 1.485], [10.241, 2.263, 9.249], [3.815, 6.992, 9.224], [7.532, 2.385, 8.881], [5.126, 3.061, 7.804], [1.435, 0.032, 4.854], [7.701, 10.229, 8.701], [4.052, 4.268, 9.906], [0.915, 8.603, 7.855], [3.686, 5.214, 7.196], [6.677, 5.43, 9.448], [5.197, 1.314, 4.517], [7.763, 3.388, 0.978], [0.332, 4.232, 2.252]], "Ti": [[8.96, 0.967, 9.425], [8.028, 6.537, 8.276]], "Zr": [[8.721, 2.173, 5.064], [5.763, 6.996, 2.782], [3.124, 7.907, 0.58], [2.269, 0.115, 8.265], [2.83, 7.295, 7.313], [8.744, 4.598, 2.491], [0.28, 6.459, 5.363], [1.483, 1.982, 5.774], [3.982, 1.56, 0.96], [8.096, 9.259, 4.161], [6.409, 9.829, 0.383], [0.264, 4.189, 8.008]]}}, "run_times": ["melt and quench on the learned potential PET-MAD-S 1.6 (with VASP's single points, to correct its pressure), 6 runs (97 to 102 atoms): 6,139 to 10,483 s each on 4 vCPUs (AMD EPYC).", "r²SCAN+rVV10 relaxation in VASP, 6 runs (97 to 102 atoms): 316 to 1,600 s each on 16 vCPUs (AMD EPYC).", "r²SCAN response to a field in VASP, 4 runs (97 to 102 atoms): 1,303 to 3,072 s each on 16 vCPUs (AMD EPYC).", "r²SCAN+rVV10 force constants in VASP, 4 runs (97 to 102 atoms): 624 to 908 s each on 16 vCPUs (AMD EPYC).", "r²SCAN+rVV10 elastic constants in VASP, 6 runs (97 to 102 atoms): 801 to 2,696 s each on 16 vCPUs (AMD EPYC, Intel Xeon).", "HSE06 levels in VASP, 4 runs (97 to 102 atoms): 137 to 281 s each on 16 vCPUs (AMD EPYC).", "r²SCAN optical spectrum in VASP, 4 runs (97 to 102 atoms): 641 to 1,124 s each on 16 vCPUs (AMD EPYC)."]}